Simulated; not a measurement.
{"series": "Crystals of Zn with 2 ligands bound by 1 Cl, 1 ligand bound by 2 N", "what_changes": "the ligands, or the crystal's form", "about": "These values are gathered from the members' own records, and the series may have further members that aren't given here. A pair of members is compared in the methods that have both. The methods disagree on it if two put it in opposite orders, each by more than any stated margin, and it's otherwise too close to tell if one is within that margin. Signs are counted likewise. A percentage is null where the mean size is within the margin. Agreement between methods doesn't show that they're right.", "quantities": [{"quantity": "the static energy of sublimation, in kJ/mol", "methods_and_checks": ["Plane-wave PAW DFT in VASP 6.6.1, at 520 eV, without spin–orbit coupling. rev-vdW-DF2 relaxed the crystal, with its cell and in its starting symmetry unless a mode at Γ proved clearly unstable, and the free molecule. r²SCAN-D4, r²SCAN+rVV10 and, in all but the dearest crystals, PBE0-D4 are single points on those structures. The compound is taken to stay this crystal and to evaporate whole: melting, other crystal forms, the loss of a ligand and decomposition weren't calculated, so a value doesn't show that it can be sublimed. In a check against measurements, rev-vdW-DF2 met our marks for enthalpies and temperatures, but missed our mark for changes between like compounds. They're mostly halides, carbonyls, cyclopentadienyls and β-diketonates, with no amide or alkoxide. Some vibrations, single points and gases' shapes were redone after its first scores. On 69 measured crystals the enthalpy's mean error was 13% in rev-vdW-DF2, 13% in r²SCAN-D4, 19% in r²SCAN+rVV10 and 11% in PBE0-D4, with biases of +8%, +3%, +17% and +3%. Part of that is the measurements', as two of one compound differ by 13% on average, in the 39 that have several. In rev-vdW-DF2 the change between 92 like pairs was off by 14 kJ/mol (81% of its mean size), with the right sign in 40 of the 53 changes of 10 kJ/mol or more. On 29, the kelvins at which a measured pressure is reached were off by 8%, 12%, 8% and 12%, in that order of methods, and the pressures by a mean 1.0, 1.6, 1.0 and 1.7 powers of ten. For the 16 metal-organics, hypothetical packings included, log10 of the calculated pressure over the measured one averaged +1.2, +1.9, +0.1 and +2.4, and 9 M(acac)3's entropies of sublimation were 12 to 20% too high, which r²SCAN+rVV10's high enthalpies offset. Hypothetical packings were off by 24% in 25 enthalpies and 15% in 6 temperatures, in rev-vdW-DF2. The worst temperature, ZrBr4's, was off by -44%."], "members": [{"member": "Zn(C5H14N2)Cl2 (C5H14N2 is CN(C)CCCN) in P2_1/c, COD 2213458", "rev-vdW-DF2": 150.5, "r²SCAN-D4": 143.2, "r²SCAN+rVV10": 154.3, "PBE0-D4": 142.1}, {"member": "Zn(tmeda)Cl2 (tmeda is CN(C)CCN(C)C) in P2_1/c, COD 2211654", "rev-vdW-DF2": 127.2, "r²SCAN-D4": 120.9, "r²SCAN+rVV10": 132.0, "PBE0-D4": 119.2}, {"member": "Zn(C10H22N2)Cl2 (C10H22N2 is CN(C)C1CCCCC1N(C)C) in P2_1/c, COD 2215657", "rev-vdW-DF2": 140.7, "r²SCAN-D4": 129.9, "r²SCAN+rVV10": 143.7, "PBE0-D4": 128.5}], "agreement": {"margin": 2.0, "all methods": {"on_each_member's_sign": {"agree": 3, "disagree": 0}, "on_each_pair's_order": {"agree": 3, "disagree": 0}}, "r²SCAN-D4 against rev-vdW-DF2": {"on_each_member's_sign": {"agree": 3, "disagree": 0}, "on_each_pair's_order": {"agree": 3, "disagree": 0}, "mean_difference": -8.13, "mean_absolute_difference_as_percent_of_the_mean_size": 5.8, "mean_absolute_difference_in_changes_between_members_as_percent_of_their_mean_size": 19.3}, "r²SCAN+rVV10 against rev-vdW-DF2": {"on_each_member's_sign": {"agree": 3, "disagree": 0}, "on_each_pair's_order": {"agree": 3, "disagree": 0}, "mean_difference": 3.87, "mean_absolute_difference_as_percent_of_the_mean_size": 2.8, "mean_absolute_difference_in_changes_between_members_as_percent_of_their_mean_size": 7.7}, "PBE0-D4 against rev-vdW-DF2": {"on_each_member's_sign": {"agree": 3, "disagree": 0}, "on_each_pair's_order": {"agree": 3, "disagree": 0}, "mean_difference": -9.53, "mean_absolute_difference_as_percent_of_the_mean_size": 6.8, "mean_absolute_difference_in_changes_between_members_as_percent_of_their_mean_size": 18.0}}}]}